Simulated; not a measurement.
{"formula": "Gd2NiO4", "space_group": "I4/mmm", "property": "surface energy and band edges", "of": {"face": "(1 0 3)", "termination": "half a plane of O, with O at 0.11 Å and Gd at 1.12 Å beneath it as cut"}, "method": {"name": "r²SCAN+U (U = 2.4 eV on Ni) on a slab, with HSE06 for the band edges that are marked so", "program": "dft", "known_error": "Magnets with a gap are untested, and on ten faces of other crystals ionisation energies were on average 0.8 eV too low in r²SCAN and 0.4 eV off in HSE06, and up to 1.7 and 1.1 too low. No slab in those tests had a U."}, "notes": ["The slab was started in the crystal's magnetic order, and no other was tried at the face.", "The moments are sizes, for each element's outermost atoms, however deep those lie. Each is within a sphere whose radius is about 0.4 of its atom's shortest bond, so a change in that bond at the face changes the value by that alone.", "The cut leaves half of one plane on each side, and a face that ends in a whole plane can have very different values.", "The cut breaks 25.5 Gd–O (2.49 to 2.74 Å) and 9.6 Ni–O (1.90 to 2.15 Å) bonds per nm², for the two new faces together.", "With a U, the d or f electrons at a face may have several states, and no other was sought.", "The slab is bare and stoichiometric. A learned potential (PET-OMat, with Tb for Gd) chose its cut and starting positions, from which r²SCAN+U relaxed it, with its middle held. A reconstruction may have been missed.", "The remaining notes are on the crystal's structure and ground state.", "In our tests on oxides, the gap in r²SCAN with a U missed measured ones by 0.5 eV on average, and was about as often too wide as too narrow.", "r²SCAN+U can choose the wrong magnetic order, or give one to a crystal that really has none."], "caution": "Some of these results are doubtful; see the notes after them.", "structure": {"cell": {"a": 3.799, "c": 11.915}, "sites": [["Gd", "4e", 0, 0, 0.3645], ["Ni", "2a", 0, 0, 0], ["O", "4c", 0, 0.5, 0], ["O", "4e", 0, 0, 0.1804]], "relaxed_in": "r²SCAN+U (U = 2.4 eV on Ni)", "starting_structure": "a calculated one from the Alexandria database", "slab": {"atoms": 84, "thickness_A": 16.5, "surface_cell": {"a": 7.6, "b": 8.46, "gamma": 77.0}}}, "values": {"surface_energy_J_per_m2": null, "ionisation_energy_eV": 4.48, "electron_affinity_eV": 2.7, "ionisation_energy_hse06_eV": 5.07, "electron_affinity_hse06_eV": 2.35, "gap_at_face_eV": 1.78, "tensile_surface_stress_averaged_over_directions_N_per_m": -0.3, "outer_atoms_move_out_from_slab_middle_A": {"O": 0.07}, "moment_within_spheres_of_topmost_atoms_μB": {"Gd": 6.81, "Ni": 1.54}, "their_moment_within_spheres_in_the_crystal_μB": {"Gd": 6.83, "Ni": 1.58}}, "ground_state": {"method": "r²SCAN+U", "program": "dft", "energy_above_hull_meV_per_atom": 144, "magnetic_order": "antiferromagnetic"}, "notes_on_the_results": {"notes": ["Relaxed in a learned potential, the crystal would itself distort in this face's cell. That may have lowered the surface energy by up to 0.62 J/m², so it isn't given as a value. The slab's free planes may have distorted too, so its other values are less sure.", "The surface energy isn't converged with thickness, or else the two slabs' spins or orbitals are in different states: a thinner slab gives 0.99 J/m².", "The surface stress isn't converged with thickness: a thinner slab gives 0.0 N/m.", "The remaining notes are on the crystal's structure and ground state.", "Another structure of this formula, one built by analogy in space group Cmce, lies 51 meV per atom below the crystal."]}, "run_times": {"this_property": ["The learned potential PET-OMat, first guess at the structure, which DFT may not use (14 atoms): 10 s on 4 vCPUs (AMD EPYC).", "The learned potential PET-OMat, screening and relaxations of candidate slabs, 4 runs: from 74 s (at most 96 atoms, 1 face) to 8.4 min (at most 179 atoms, 4 faces) on 16 vCPUs, summing to 17 min.", "r²SCAN+U single point, 8 runs (spin-polarised, cell with vacuum): from 30 s (42 atoms, 4 k-points) to 4.2 min (70 atoms, 12 k-points) on 16 vCPUs, summing to 13 min.", "r²SCAN+U single point, 5 runs (spin-polarised): from 10 s (14 atoms, 81 k-points) to 69 s (28 atoms, 9 k-points, cell with vacuum) on 4 vCPUs, summing to 2.8 min.", "r²SCAN+U relaxation in a fixed cell, 4 runs (spin-polarised, cell with vacuum): from 59 s (42 atoms, 9 k-points, 7 steps) to 6.0 min (70 atoms, 9 k-points, 7 steps) on 16 vCPUs (Intel Xeon), summing to 12 min.", "r²SCAN+U relaxation in a fixed cell, 2 runs (spin-polarised, cell with vacuum, 6 steps): 5 s (28 atoms, 9 k-points) and 7 s (56 atoms, 6 k-points) on one H100 GPU.", "r²SCAN+U single point with band energies, 3 runs (spin-polarised, cell with vacuum): from 3.1 min (42 atoms, 16 k-points, bands at 26 k-points) to 5.2 min (70 atoms, 12 k-points, bands at 20 k-points) on 16 vCPUs (Intel Xeon), summing to 13 min.", "r²SCAN+U single point with band energies (14 atoms, 36 k-points, bands at 1 k-point, spin-polarised): 9 s on 4 vCPUs (Intel Xeon 6975P-C).", "HSE06 single point with band energies (14 atoms, 36 k-points, bands at 3 k-points, spin-polarised): 20 s on 16 vCPUs (AMD EPYC).", "HSE06 single point, 3 runs (spin-polarised, cell with vacuum): from 1.7 min (28 atoms, 9 k-points) to 6.8 min (42 atoms, 4 k-points) on 16 vCPUs, summing to 13 min.", "Together these used 18 vCPU-hours and 12 s of an H100.", "These runs were for 3 cuts of its faces together."]}}